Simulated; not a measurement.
{"formula": "Ca2RuAgN", "space_group": "P4/mmm", "property": "Bader charges", "method": {"name": "r²SCAN, with Bader's analysis of the density", "program": "our DFT code", "known_error": "In our tests on over 100 crystals, our DFT code's and VASP's mean charges of an element differed by 0.01 e in the median, and by about 0.3 e at most, in perchlorates, where our DFT code's match a calculation with all the electrons."}, "notes": ["A Bader charge is not an oxidation state: in a salt it's usually smaller, and in an alloy it also counts how the atoms share the space.", "Our own script averages the atoms' charges, and gives any maximum of the density on a bond between two like atoms of a non-metal or metalloid to those atoms.", "Electrons between the atoms, as in an electride, count as an atom's unless the density has a maximum there."], "structure": {"cell": {"a": 5.042, "c": 3.77}, "sites": [["Ca", "2e", 0, 0.5, 0.5], ["Ru", "1a", 0, 0, 0], ["Ag", "1c", 0.5, 0.5, 0], ["N", "1b", 0, 0, 0.5]], "relaxed_in": "r²SCAN", "starting_structure": "a calculated one from the Alexandria database"}, "values": {"mean_charges_e": {"Ca": 1.38, "Ru": -0.27, "Ag": -1.03, "N": -1.46}, "mean_basin_volumes_Å3": {"Ca": 13.5, "Ru": 24.9, "Ag": 31.1, "N": 12.9}}, "ground_state": {"method": "r²SCAN", "program": "our DFT code", "energy_above_hull_meV_per_atom": 65, "magnetic_order": "none"}, "run_times": {"this_property": ["Our DFT code, r²SCAN single point with Bader charges (5 atoms, 882 k-points): 11 s on 4 vCPUs (AMD EPYC)."]}}